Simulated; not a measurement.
{"formula": "PdGaAl", "space_group": "F-43m", "property": "plasma frequency and Fermi velocity", "method": {"name": "r²SCAN", "program": "The DFT code and BoltzTraP2 26.3.1", "known_error": "In our tests on 28 metals, its plasma frequencies missed the measured ones by 13% in the median and were mostly too high, most of all in the magnets Fe and FeSn, at 1.7 and 2.6 times the measured."}, "notes": ["BoltzTraP2 interpolated the bands from 145 irreducible k-points. The sums over the Fermi surface are at 300 K, without spin–orbit coupling. The plasma frequency is Drude's, unscreened. All electrons are taken to have one mean free path λ, which isn't calculated. Correlations that make electrons heavier are left out."], "structure": {"cell": {"a": 5.902}, "sites": [["Pd", "4a", 0, 0, 0], ["Ga", "4c", 0.25, 0.25, 0.25], ["Al", "4d", 0.75, 0.75, 0.75]], "relaxed_in": "r²SCAN", "starting_structure": "a calculated one from the Alexandria database"}, "values": {"plasma_frequency_eV": 8.74, "rms_fermi_velocity_1e5_m_per_s": 11.9, "resistivity_times_mean_free_path_1e-16_ohm_m2": 7.81}, "ground_state": {"method": "r²SCAN", "program": "dft", "energy_above_hull_meV_per_atom": 75, "magnetic_order": "none"}, "notes_on_the_results": {"notes": ["On their own k-mesh, these sums have 0.35 states per eV and atom at the Fermi level."]}, "run_times": {"this_property": ["r²SCAN single point with band energies, 3 runs (3 atoms, 1,024 k-points): from 5 s (bands at 56 k-points) to 13 s (bands at 320 k-points) on 4 vCPUs (AMD EPYC), summing to 25 s.", "BoltzTraP2, band interpolation and Boltzmann transport, 2 runs (3 atoms, 3 bands): 7 s (56 irreducible k-points) and 7 s (145 irreducible k-points) on 4 vCPUs (AMD EPYC).", "Together these used 2.6 vCPU-minutes."]}}